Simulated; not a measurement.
{"formula": "ScRh", "space_group": "Pm-3m", "property": "vacancy", "of": {"defect": "Sc vacancy", "charge": 0}, "method": {"name": "r²SCAN supercell, relaxed in a fixed cell", "program": "dft", "known_error": "In 25 pure metals the vacancy's energy was 0.3 eV from the measured one on average and up to 1.1 eV off; no alloy or metallic compound was checked, and of magnetic compounds only two oxides, whose O vacancies were 0.3 and 0.9 eV too high."}, "notes": ["It is in a supercell of 54 atoms that repeats every 9.6 Å.", "In the compound the chemical potential of Sc is at most its element's, and wherever it is lower, the vacancy costs less by as much."], "values": {"formation_energy_with_its_atom_put_in_its_element_eV": 3.4, "the_same_with_no_atom_moved_eV": 3.76, "element_as": "hcp Sc (space group P6_3/mmc, ferromagnetic in r²SCAN, unlike the real metal; the moments lower that metal by about 40 meV per Sc atom)", "change_of_net_moment_muB": 0.0}, "structure": {"cell": {"a": 3.21}, "sites": [["Sc", "1a", 0, 0, 0], ["Rh", "1b", 0.5, 0.5, 0.5]], "relaxed_in": "r²SCAN", "starting_structure": "a measured one from the Crystallography Open Database"}, "ground_state": {"method": "r²SCAN", "program": "dft", "energy_above_hull_meV_per_atom": 0, "magnetic_order": "none"}, "notes_on_the_results": {"notes": ["Relaxing moves the nearest atoms: 8 Rh by 0.03 Å outwards; 6 Sc by 0.11 Å inwards.", "A learned potential (PET-OMat) gave DFT its first guess, and found no other low minimum by pushing the atoms around this vacancy."]}, "run_times": {"this_property": ["The learned potential PET-OMat, relaxations of a supercell with a vacancy (53 atoms, 1 defect position): 22 s on 16 vCPUs (AMD EPYC).", "r²SCAN relaxation in a fixed cell, 2 runs (3×3×3 k-mesh): 10 s (53 atoms, 4 steps) and 19 s (54 atoms, 3 steps) on 16 vCPUs.", "r²SCAN single point, 3 runs (53 atoms): from 13 s (3×3×3 k-mesh, spin-polarised) to 66 s (256 k-points) on 16 vCPUs, summing to 96 s.", "r²SCAN single point, 3 runs: from 6 s (2 atoms, 6,912 k-points) to 27 s (53 atoms, 3×3×3 k-mesh) on 4 vCPUs, summing to 43 s.", "Together these used 42 vCPU-minutes.", "Its runs, timed or not, include those on the perfect crystal, but not any shared ones behind its element's energy."]}}